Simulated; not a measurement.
{"formula": "Ho6Ni2Sn", "space_group": "Immm", "property": "surface energy and work function", "of": {"face": "(0 1 1)", "termination": "half a plane of Sn, with Ho at 0.45 Å beneath it as cut"}, "method": {"name": "r²SCAN on a slab", "program": "our DFT code", "known_error": "In our r²SCAN tests, work functions were 0.2 eV too low on average and up to 0.7 (37 faces of 16 crystals), and five elements' mean surface energies within 21% of measurement; compounds' are untested."}, "notes": ["The slab has no spin, so any moment that Ni would take up at the face is left out.", "The surface stress is rough: in our test on one face of a metal, it went from 0.8 to 1.9 N/m with the mesh and the thickness.", "The cut leaves half of one plane on each side, and a face that ends in a whole plane can have very different values.", "The cut breaks 21.8 Ho–Ho (3.38 to 3.66 Å), 9.4 Ho–Ni (2.85 to 3.18 Å), 9.4 Ho–Sn (3.34 to 3.61 Å) and 1.6 Ni–Ni (2.82 Å) bonds per nm², for the two new faces together.", "The slab is bare and stoichiometric. A learned potential (PET-OMat) chose its cut and starting positions, from which r²SCAN relaxed it. A reconstruction may have been missed, and no other thickness was tried.", "The values leave out spin–orbit coupling.", "The remaining notes are on the crystal's structure and ground state.", "Ho is calculated as trivalent, with its 4f electrons held in the core, so their moment and levels are left out. Its PAW file is pslibrary's, regenerated with an added f projector that was set by agreement with VASP.", "The ground state's values with spin–orbit coupling are our DFT code's without it, plus the changes that VASP finds in r²SCAN, since our DFT code can't add it with our PAW files that hold 4f electrons in the core."], "values": {"surface_energy_J_per_m2": 1.18, "work_function_eV": 3.27, "tensile_surface_stress_averaged_over_directions_N_per_m": 1.1, "outer_atoms_move_out_from_slab_middle_A": {"Sn": -0.38}}, "structure": {"cell": {"a": 9.222, "b": 9.633, "c": 10.031}, "sites": [["Ho", "8l", 0, 0.2939, 0.2296], ["Ho", "8m", 0.191, 0, 0.1737], ["Ho", "8n", 0.2949, 0.3189, 0], ["Ni", "4g", 0, 0.1464, 0], ["Ni", "4i", 0, 0, 0.3748], ["Sn", "2b", 0, 0.5, 0.5], ["Sn", "2d", 0.5, 0, 0.5]], "relaxed_in": "r²SCAN", "starting_structure": "a calculated one from the Materials Project", "slab": {"atoms": 72, "thickness_A": 13.9, "surface_cell": {"a": 8.34, "b": 15.48, "gamma": 96.9}}}, "ground_state": {"method": "r²SCAN", "program": "our DFT code", "energy_above_hull_meV_per_atom": 35, "magnetic_order_without_4f_moments": "none"}, "notes_on_the_results": {"notes": ["Another cut of this face gives 1.19 J/m², as the mean of its two sides.", "The remaining notes are on the crystal's structure and ground state.", "Its lanthanide's own metal may have a lower magnetic order or stacking than we have counted, which could raise the energy above the hull slightly.", "In r²SCAN the crystal came out without moments, but a metal with much Ho can have a lower state with weak 5d moments, as the element has. The crystal's height above the hull, if any, would then be slightly too high."]}, "run_times": {"this_property": ["The learned potential PET-OMat, first guess at the structure, which DFT may not use (18 atoms): 8 s on 4 vCPUs (Intel Xeon).", "The learned potential PET-OMat, screening and relaxations of candidate slabs, 4 runs (at most 112 atoms): from 1.7 min (1 face) to 7.6 min (13 faces) on 16 vCPUs (AMD EPYC), summing to 13 min.", "Our DFT code, r²SCAN relaxation in a fixed cell, 5 runs (cell with vacuum): from 1.9 min (36 atoms, 25 k-points, 5 steps) to 5.3 min (72 atoms, 15 k-points, 7 steps) on 16 vCPUs (AMD EPYC), summing to 16 min.", "Our DFT code, r²SCAN single point, 10 runs: from 49 s (18 atoms, 490 k-points) to 6.4 min (72 atoms, 28 k-points, cell with vacuum) on 16 vCPUs, summing to 24 min.", "Together these used 14 vCPU-hours.", "These runs were for 5 cuts of its faces together."]}}